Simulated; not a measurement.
{"material": "amorphous Al₄₅Y₃₇Si₁₈ oxynitride with 31% N", "family": "silicate glasses and oxynitrides", "design": {"base": "Al", "second": "Si", "second_percent": 18, "third": "Y", "third_percent": 37, "fourth": null, "fourth_percent": 0, "nitrogen": 31}, "nominal_atomic_percent": {"Al": 18.93, "N": 17.96, "O": 39.97, "Si": 7.57, "Y": 15.57}, "method": "One cell of this glass, which learned potentials quenched from the melt and DFT then relaxed. One cell's values scatter about the glass's. Springs kept the hot anions from pairing. So fast a quench leaves more disorder than a real glass has, and the composition may really crystallise or unmix. VASP then calculated the cells in r²SCAN+rVV10 at one k-point, without spin. A cell counts as relaxed if no force is over 0.15 eV/Å. A learned potential proposes how the ions follow a strain or a field, and directions in which it slides are pinned. That can leave one cell's modulus a fifth too high. The moduli are Voigt's averages, an upper bound. Neighbours are counted within 1.32 times the cation's usual distance to its three nearest anions, and their means are over the cations. The mean bond length averages each kind of bond's median. The formation energy is from the elements' crystals and molecules, whose runs had their own cutoff and k-meshes, with no correction. The electrons' responses are plain r²SCAN's. The spectrum is of independent electrons on a finer mesh, with the empty bands raised by HSE06's shift. Tauc's line is fitted where α is 30,000 to 200,000 per cm, and no gap is given where it ends well below the cells' lowest transitions. The index is at 633 nm, from ε∞ in a finite field, with that spectrum's dispersion.", "check_against_measurements": {"summary": "Against measurements on dense films and bulk glasses of oxides and oxynitrides, this method's mean error, and its root-mean-square error in a change, were: density 1% low and 5% (45 cases); Young's modulus 18% low and 21% (29 cases); index 1% high and 3% (34 cases); dielectric constant κ 3% low and 37% (76 cases); Tauc gap 13% low and 23% (31 cases, and 1 with no value). Over amorphous materials of all sorts, they were 1% high and 2% for 50 bond lengths, and 1% high and 13% for 53 coordination numbers. No formation energy or thermal conductivity was compared.", "properties": {"density": {"bar": "met", "least_change_taken_as_resolved": "12%"}, "Young's modulus": {"bar": "missed, with an error in a change of 21% (23% among films), against a bar of 11% and 64% for predicting no change", "least_change_taken_as_resolved": "26%"}, "refractive index": {"bar": "missed, with an error in a change of 4.1% among films, against a bar of 3.5% and 19% for predicting no change", "least_change_taken_as_resolved": "7%"}, "dielectric constant κ": {"bar": "missed, with an error in a change of 37% (45% among films), against a bar of 15% and 90% for predicting no change", "least_change_taken_as_resolved": "57%"}, "Tauc gap": {"bar": "missed, with an error in a change of 23%, against a bar of 9% and 39% for predicting no change", "least_change_taken_as_resolved": "26%"}, "mean bond length": {"bar": "missed, with an error in a change of 2.7% among films, against a bar of 2% and 22% for predicting no change", "least_change_taken_as_resolved": "4%"}, "mean coordination number": {"bar": "missed, with an error in a change of 13% (15% among films), against a bar of 10% and 69% for predicting no change", "least_change_taken_as_resolved": "17%"}}}, "atoms_in_the_cell": {"Al": 18, "N": 17, "O": 38, "Si": 7, "Y": 15}, "density_g_per_cm3": 3.9, "youngs_modulus_gpa": 106.853, "mean_coordination": 4.825, "mean_bond_length_angstrom": 2.042, "formation_energy_ev_per_atom": -2.777, "static_dielectric_constant": 12.171, "refractive_index": 1.928, "tauc_gap_ev": 4.145, "bulk_modulus_gpa": 104.602, "shear_modulus_gpa": 40.178, "electronic_dielectric_constant": 3.605, "hse06_gap_between_levels_at_gamma_ev": 4.175, "failures": [], "structure_from_the_learned_potential": {"cubic_cell_side_angstrom": 10.709, "positions_angstrom": {"Al": [[5.83, 7.578, 1.884], [0.408, 4.958, 5.227], [6.037, 10.471, 2.622], [5.275, 10.174, 10.521], [4.854, 8.428, 4.573], [2.768, 5.755, 4.426], [9.754, 4.88, 8.614], [3.414, 0.551, 3.77], [8.533, 9.989, 10.392], [1.497, 4.133, 10.391], [9.601, 4.472, 0.958], [6.964, 2.586, 6.945], [5.44, 7.957, 7.827], [2.228, 0.929, 0.2], [1.101, 10.171, 6.492], [1.054, 6.4, 1.891], [2.805, 9.596, 8.899], [3.896, 4.876, 1.718]], "N": [[3.538, 1.528, 5.269], [3.203, 7.594, 4.356], [6.067, 1.549, 2.384], [7.962, 4.551, 8.837], [9.988, 6.28, 1.158], [5.806, 1.829, 8.211], [4.657, 9.139, 9.135], [4.799, 6.339, 1.108], [6.262, 7.64, 3.746], [6.478, 4.318, 6.394], [2.765, 3.086, 7.313], [8.084, 8.994, 5.587], [1.467, 10.46, 9.759], [2.069, 4.764, 1.273], [4.831, 3.551, 0.774], [4.123, 0.892, 0.23], [1.946, 5.559, 6.154]], "O": [[10.45, 4.094, 10.145], [5.066, 8.786, 6.293], [5.416, 4.897, 9.027], [2.745, 10.002, 7.141], [7.408, 7.126, 1.101], [8.835, 7.653, 3.272], [8.569, 1.887, 7.542], [0.988, 1.198, 6.377], [4.791, 10.126, 3.907], [2.07, 10.149, 3.616], [1.198, 1.148, 1.642], [9.386, 9.011, 1.042], [6.955, 0.019, 10.453], [1.161, 5.565, 3.63], [3.873, 4.68, 3.57], [6.676, 1.494, 5.522], [10.087, 3.56, 2.358], [2.275, 5.018, 9.038], [0.252, 4.021, 7.58], [10.257, 10.056, 7.277], [1.81, 7.354, 0.568], [6.876, 6.839, 7.614], [1.017, 8.748, 5.436], [2.01, 8.006, 8.724], [8.813, 8.784, 9.217], [1.243, 3.261, 4.951], [5.46, 9.277, 1.408], [7.123, 4.026, 3.598], [9.53, 5.575, 5.529], [9.402, 0.825, 10.223], [7.622, 9.968, 3.085], [1.924, 2.472, 10.021], [0.847, 8.101, 2.836], [9.655, 0.946, 3.809], [4.22, 6.739, 7.846], [3.538, 1.954, 2.658], [10.267, 6.547, 8.489], [8.049, 3.552, 0.774]], "Si": [[7.699, 8.623, 4.025], [4.726, 1.991, 1.416], [8.916, 7.468, 1.642], [2.186, 2.28, 5.962], [6.652, 5.139, 7.905], [1.854, 4.478, 7.501], [1.837, 8.554, 4.008]], "Y": [[3.476, 6.763, 9.985], [5.289, 3.02, 4.329], [2.69, 7.583, 6.747], [4.892, 0.34, 6.715], [0.233, 8.041, 9.985], [10.696, 10.334, 2.468], [1.418, 3.116, 2.737], [7.655, 2.09, 9.651], [8.223, 2.406, 2.742], [9.048, 7.946, 7.288], [6.531, 5.073, 0.207], [4.168, 2.968, 9.173], [7.529, 5.663, 4.857], [0.182, 1.34, 8.685], [8.789, 0.403, 5.772]]}}, "structure_relaxed_by_dft": {"cubic_cell_side_angstrom": 10.681, "positions_angstrom": {"Al": [[5.794, 7.56, 1.882], [0.394, 4.966, 5.267], [6.036, 10.452, 2.623], [5.242, 10.121, 10.508], [4.833, 8.413, 4.548], [2.734, 5.754, 4.408], [9.728, 4.841, 8.58], [3.416, 0.563, 3.746], [8.483, 9.926, 10.378], [1.483, 4.092, 10.358], [9.559, 4.42, 0.948], [6.998, 2.578, 6.932], [5.428, 7.905, 7.818], [2.226, 0.93, 0.19], [1.128, 10.168, 6.499], [1.023, 6.367, 1.886], [2.801, 9.567, 8.886], [3.862, 4.85, 1.714]], "N": [[3.527, 1.539, 5.251], [3.187, 7.585, 4.298], [6.053, 1.554, 2.362], [7.941, 4.497, 8.798], [9.935, 6.223, 1.164], [5.803, 1.804, 8.154], [4.636, 9.058, 9.14], [4.759, 6.322, 1.118], [6.244, 7.631, 3.733], [6.469, 4.299, 6.363], [2.806, 3.139, 7.268], [8.059, 8.984, 5.579], [1.452, 10.395, 9.768], [2.039, 4.734, 1.274], [4.807, 3.545, 0.76], [4.111, 0.885, 0.208], [1.948, 5.587, 6.139]], "O": [[10.406, 4.034, 10.106], [5.025, 8.718, 6.276], [5.41, 4.875, 9.002], [2.774, 10.021, 7.142], [7.367, 7.115, 1.098], [8.8, 7.605, 3.276], [8.587, 1.857, 7.561], [0.992, 1.224, 6.403], [4.808, 10.127, 3.938], [2.084, 10.131, 3.535], [1.19, 1.188, 1.609], [9.352, 8.95, 1.031], [6.915, 10.669, 10.432], [1.123, 5.553, 3.632], [3.838, 4.666, 3.567], [6.746, 1.525, 5.473], [10.039, 3.526, 2.36], [2.248, 5.013, 9.03], [0.259, 4.033, 7.516], [10.26, 10.018, 7.287], [1.779, 7.32, 0.558], [6.871, 6.807, 7.591], [1.038, 8.777, 5.41], [1.986, 7.991, 8.656], [8.762, 8.757, 9.169], [1.22, 3.276, 4.965], [5.423, 9.259, 1.432], [7.118, 4.062, 3.583], [9.504, 5.636, 5.585], [9.361, 0.791, 10.269], [7.633, 9.948, 3.058], [1.924, 2.446, 9.944], [0.81, 8.081, 2.812], [9.681, 0.937, 3.801], [4.209, 6.681, 7.812], [3.517, 1.956, 2.632], [10.23, 6.51, 8.496], [8.006, 3.52, 0.778]], "Si": [[7.68, 8.608, 4.013], [4.707, 1.988, 1.403], [8.882, 7.422, 1.642], [2.188, 2.302, 5.961], [6.644, 5.113, 7.878], [1.866, 4.506, 7.48], [1.823, 8.551, 3.964]], "Y": [[3.456, 6.748, 9.953], [5.298, 3.069, 4.369], [2.73, 7.602, 6.7], [4.926, 0.329, 6.645], [0.229, 8.041, 9.939], [10.668, 10.325, 2.393], [1.399, 3.1, 2.764], [7.617, 2.06, 9.659], [8.19, 2.38, 2.767], [9.055, 7.898, 7.25], [6.501, 5.058, 0.224], [4.166, 2.961, 9.117], [7.516, 5.697, 4.847], [0.142, 1.314, 8.69], [8.825, 0.398, 5.764]]}}, "run_times": ["melt and quench on the learned potential PET-MAD-S 1.6 (with VASP's single points, to correct its pressure), 6 runs (95 to 100 atoms): 6,523 to 12,096 s each on 4 vCPUs (AMD EPYC).", "r²SCAN+rVV10 relaxation in VASP, 6 runs (95 to 100 atoms): 328 to 1,063 s each on 16 vCPUs (AMD EPYC, Intel Xeon).", "r²SCAN response to a field in VASP, 4 runs (95 to 100 atoms): 814 to 2,170 s each on 16 vCPUs (AMD EPYC, Intel Xeon).", "r²SCAN+rVV10 force constants in VASP, 4 runs (95 to 100 atoms): 464 to 893 s each on 16 vCPUs (AMD EPYC).", "r²SCAN+rVV10 elastic constants in VASP, 6 runs (95 to 100 atoms): 725 to 1,142 s each on 16 vCPUs (AMD EPYC).", "HSE06 levels in VASP, 4 runs (95 to 100 atoms): 112 to 223 s each on 16 vCPUs (AMD EPYC, Intel Xeon).", "r²SCAN optical spectrum in VASP, 4 runs (95 to 100 atoms): 578 to 879 s each on 16 vCPUs (AMD EPYC, Intel Xeon)."]}